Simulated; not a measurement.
{"series": "A free film of polar orthorhombic (Pca2₁) Hf0.5Zr0.5O2 with (101) faces, at its crystal's own lattice, with 1 × (OH⁻ added on the polarisation's positive face and H⁺ added on its negative one) in the cell", "what_changes": "the thickness", "about": "These values are gathered from the members' own records, and the series may have further members that aren't given here. A pair of members is compared in the methods that have both. The methods disagree on it if two put it in opposite orders, each by more than any stated margin, and it's otherwise too close to tell if one is within that margin. Signs are counted likewise. A percentage is null where the mean size is within the margin. Agreement between methods doesn't show that they're right.", "quantities": [{"quantity": "the mean surface energy of its two faces, against free H2O at 0 K, in J/m²", "methods_and_checks": ["Single points, in VASP unless another code is named, on r²SCAN+rVV10 structures that the learned potential PET-MAD searched, at 0 K with static nuclei. One-shot HSE06 is HSE06's energy and levels on r²SCAN+rVV10's orbitals, without self-consistency. It hasn't been checked against measurements. A search with twice the effort, from another seed, found a lower form, by over 0.02 J/m², in 3 of 34 films with an ending or moved ions that keep their phase. The largest gain was 0.09 J/m², or 8% of their mean surface energy. The records give the forms so found, but a film with no such start may have missed as much."], "members": [{"member": "4 layers", "note": "The bare film that its change counts from is only metastable, 0.17 J/m² over one that has left the phase, in r²SCAN+rVV10.", "r²SCAN+rVV10": 1.425, "r²SCAN": 1.224, "PBEsol": 1.158, "LDA": 1.317, "one-shot HSE06": 1.158, "HSE06": 1.154}, {"member": "6 layers", "note": "The bare film that its change counts from is only metastable, 0.07 J/m² over one that has left the phase, in r²SCAN+rVV10.", "r²SCAN+rVV10": 1.466, "r²SCAN": 1.261, "PBEsol": 1.194, "LDA": 1.358, "one-shot HSE06": 1.199, "HSE06": 1.195}, {"member": "8 layers", "note": "The bare film that its change counts from is only metastable, 0.21 J/m² over one that has left the phase, in r²SCAN+rVV10.", "r²SCAN+rVV10": 1.465, "r²SCAN": 1.259, "PBEsol": 1.192, "LDA": 1.356, "one-shot HSE06": 1.198, "HSE06": 1.194}, {"member": "12 layers", "note": "The bare film that its change counts from is only metastable, 0.32 J/m² over one that has left the phase, in r²SCAN+rVV10.", "r²SCAN+rVV10": 1.468, "r²SCAN": 1.262, "PBEsol": 1.194, "LDA": 1.359, "one-shot HSE06": 1.203}], "agreement": {"margin": 0.02, "all methods": {"on_each_member's_sign": {"agree": 4, "disagree": 0}, "on_each_pair's_order": {"agree": 3, "disagree": 0, "too_close_to_tell": 3}}, "r²SCAN against r²SCAN+rVV10": {"on_each_member's_sign": {"agree": 4, "disagree": 0}, "on_each_pair's_order": {"agree": 3, "disagree": 0, "too_close_to_tell": 3}, "mean_difference": -0.205, "mean_absolute_difference_as_percent_of_the_mean_size": 14.0, "mean_absolute_difference_in_changes_between_members_as_percent_of_their_mean_size": 12.3}, "PBEsol against r²SCAN+rVV10": {"on_each_member's_sign": {"agree": 4, "disagree": 0}, "on_each_pair's_order": {"agree": 3, "disagree": 0, "too_close_to_tell": 3}, "mean_difference": -0.272, "mean_absolute_difference_as_percent_of_the_mean_size": 18.6, "mean_absolute_difference_in_changes_between_members_as_percent_of_their_mean_size": 16.9}, "LDA against r²SCAN+rVV10": {"on_each_member's_sign": {"agree": 4, "disagree": 0}, "on_each_pair's_order": {"agree": 3, "disagree": 0, "too_close_to_tell": 3}, "mean_difference": -0.108, "mean_absolute_difference_as_percent_of_the_mean_size": 7.5, "mean_absolute_difference_in_changes_between_members_as_percent_of_their_mean_size": 3.1}, "one-shot HSE06 against r²SCAN+rVV10": {"on_each_member's_sign": {"agree": 4, "disagree": 0}, "on_each_pair's_order": {"agree": 3, "disagree": 0, "too_close_to_tell": 3}, "mean_difference": -0.267, "mean_absolute_difference_as_percent_of_the_mean_size": 18.3, "mean_absolute_difference_in_changes_between_members_as_percent_of_their_mean_size": 4.6}, "HSE06 against r²SCAN+rVV10": {"on_each_member's_sign": {"agree": 3, "disagree": 0}, "on_each_pair's_order": {"agree": 2, "disagree": 0, "too_close_to_tell": 1}, "mean_difference": -0.271, "mean_absolute_difference_as_percent_of_the_mean_size": 18.7, "mean_absolute_difference_in_changes_between_members_as_percent_of_their_mean_size": 0.0}}}, {"quantity": "the film's energy over the compound's usual crystal, against free H2O at 0 K, in meV per cation", "methods_and_checks": ["Single points, in VASP unless another code is named, on r²SCAN+rVV10 structures that the learned potential PET-MAD searched, at 0 K with static nuclei. One-shot HSE06 is HSE06's energy and levels on r²SCAN+rVV10's orbitals, without self-consistency. It hasn't been checked against measurements. A search with twice the effort, from another seed, found a lower form, by over 0.02 J/m², in 3 of 34 films with an ending or moved ions that keep their phase. The largest gain was 0.09 J/m², or 8% of their mean surface energy. The records give the forms so found, but a film with no such start may have missed as much."], "members": [{"member": "4 layers", "note": "The bare film that its change counts from is only metastable, 0.17 J/m² over one that has left the phase, in r²SCAN+rVV10.", "r²SCAN+rVV10": 857.1, "r²SCAN": 757.8, "PBEsol": 720.3, "LDA": 799.5, "one-shot HSE06": 731.2, "HSE06": 729.3}, {"member": "6 layers", "note": "The bare film that its change counts from is only metastable, 0.07 J/m² over one that has left the phase, in r²SCAN+rVV10.", "r²SCAN+rVV10": 600.1, "r²SCAN": 537.5, "PBEsol": 512.5, "LDA": 563.1, "one-shot HSE06": 525.2, "HSE06": 524.0}, {"member": "8 layers", "note": "The bare film that its change counts from is only metastable, 0.21 J/m² over one that has left the phase, in r²SCAN+rVV10.", "r²SCAN+rVV10": 459.3, "r²SCAN": 416.0, "PBEsol": 397.4, "LDA": 432.5, "one-shot HSE06": 410.1, "HSE06": 409.3}, {"member": "12 layers", "note": "The bare film that its change counts from is only metastable, 0.32 J/m² over one that has left the phase, in r²SCAN+rVV10.", "r²SCAN+rVV10": 319.8, "r²SCAN": 296.2, "PBEsol": 283.8, "LDA": 303.4, "one-shot HSE06": 296.5}], "agreement": {"margin": 3.0, "all methods": {"on_each_member's_sign": {"agree": 4, "disagree": 0}, "on_each_pair's_order": {"agree": 6, "disagree": 0}}, "r²SCAN against r²SCAN+rVV10": {"on_each_member's_sign": {"agree": 4, "disagree": 0}, "on_each_pair's_order": {"agree": 6, "disagree": 0}, "mean_difference": -57.2, "mean_absolute_difference_as_percent_of_the_mean_size": 10.2, "mean_absolute_difference_in_changes_between_members_as_percent_of_their_mean_size": 14.1}, "PBEsol against r²SCAN+rVV10": {"on_each_member's_sign": {"agree": 4, "disagree": 0}, "on_each_pair's_order": {"agree": 6, "disagree": 0}, "mean_difference": -80.6, "mean_absolute_difference_as_percent_of_the_mean_size": 14.4, "mean_absolute_difference_in_changes_between_members_as_percent_of_their_mean_size": 18.7}, "LDA against r²SCAN+rVV10": {"on_each_member's_sign": {"agree": 4, "disagree": 0}, "on_each_pair's_order": {"agree": 6, "disagree": 0}, "mean_difference": -34.5, "mean_absolute_difference_as_percent_of_the_mean_size": 6.2, "mean_absolute_difference_in_changes_between_members_as_percent_of_their_mean_size": 7.6}, "one-shot HSE06 against r²SCAN+rVV10": {"on_each_member's_sign": {"agree": 4, "disagree": 0}, "on_each_pair's_order": {"agree": 6, "disagree": 0}, "mean_difference": -68.3, "mean_absolute_difference_as_percent_of_the_mean_size": 12.2, "mean_absolute_difference_in_changes_between_members_as_percent_of_their_mean_size": 19.0}, "HSE06 against r²SCAN+rVV10": {"on_each_member's_sign": {"agree": 3, "disagree": 0}, "on_each_pair's_order": {"agree": 3, "disagree": 0}, "mean_difference": -84.6, "mean_absolute_difference_as_percent_of_the_mean_size": 13.2, "mean_absolute_difference_in_changes_between_members_as_percent_of_their_mean_size": 19.6}}}, {"quantity": "the film's gap, in eV", "methods_and_checks": ["Single points, in VASP unless another code is named, on r²SCAN+rVV10 structures that the learned potential PET-MAD searched, at 0 K with static nuclei. One-shot HSE06 is HSE06's energy and levels on r²SCAN+rVV10's orbitals, without self-consistency. The crystals' ionisation energies in HSE06, one-shot or self-consistent, against 9 from photoemission on oxides and GaN: 7% off on average (our mark is 10%), and 3 are too large in size; the changes between them are 71% off (mark 50%), and 24 of 27 go the right way. This missed our marks. A search with twice the effort, from another seed, found a lower form, by over 0.02 J/m², in 3 of 34 films with an ending or moved ions that keep their phase. The largest gain was 0.09 J/m², or 8% of their mean surface energy. The records give the forms so found, but a film with no such start may have missed as much. With hydrogen on the faces, the levels depend on which of several nearly tied arrangements is lowest. In 33 of our first 94 watered films with several forms, those within 0.1 eV of each other differed by over 0.5 eV in the vacuum's step, and by up to 1.9 eV, or 30% of an ionisation energy. One-shot gaps are wider than self-consistent ones by 10% in TiO2, 32% in CeO2, and within 5% of them in our other compounds that had both."], "members": [{"member": "4 layers", "note": "The bare film that its change counts from is only metastable, 0.17 J/m² over one that has left the phase, in r²SCAN+rVV10.", "r²SCAN+rVV10": 4.34, "one-shot HSE06": 5.55, "HSE06": 5.44}, {"member": "6 layers", "note": "The bare film that its change counts from is only metastable, 0.07 J/m² over one that has left the phase, in r²SCAN+rVV10.", "r²SCAN+rVV10": 4.34, "one-shot HSE06": 5.54, "HSE06": 5.43}, {"member": "8 layers", "note": "The bare film that its change counts from is only metastable, 0.21 J/m² over one that has left the phase, in r²SCAN+rVV10.", "r²SCAN+rVV10": 4.38, "one-shot HSE06": 5.53, "HSE06": 5.34}, {"member": "12 layers", "note": "The bare film that its change counts from is only metastable, 0.32 J/m² over one that has left the phase, in r²SCAN+rVV10.", "r²SCAN+rVV10": 4.11, "one-shot HSE06": 5.25}], "agreement": {"margin": 0.05, "all methods": {"on_each_member's_sign": {"agree": 4, "disagree": 0}, "on_each_pair's_order": {"agree": 3, "disagree": 0, "too_close_to_tell": 3}}, "one-shot HSE06 against r²SCAN+rVV10": {"on_each_member's_sign": {"agree": 4, "disagree": 0}, "on_each_pair's_order": {"agree": 3, "disagree": 0, "too_close_to_tell": 3}, "mean_difference": 1.18, "mean_absolute_difference_as_percent_of_the_mean_size": 27.4, "mean_absolute_difference_in_changes_between_members_as_percent_of_their_mean_size": 32.1}, "HSE06 against r²SCAN+rVV10": {"on_each_member's_sign": {"agree": 3, "disagree": 0}, "on_each_pair's_order": {"agree": 0, "disagree": 0, "too_close_to_tell": 3}, "mean_difference": 1.05, "mean_absolute_difference_as_percent_of_the_mean_size": 24.1, "mean_absolute_difference_in_changes_between_members_as_percent_of_their_mean_size": null}}}, {"quantity": "the crystal's ionisation energy through the film's faces, as their mean, in eV", "methods_and_checks": ["Single points, in VASP unless another code is named, on r²SCAN+rVV10 structures that the learned potential PET-MAD searched, at 0 K with static nuclei. One-shot HSE06 is HSE06's energy and levels on r²SCAN+rVV10's orbitals, without self-consistency. The crystals' ionisation energies in HSE06, one-shot or self-consistent, against 9 from photoemission on oxides and GaN: 7% off on average (our mark is 10%), and 3 are too large in size; the changes between them are 71% off (mark 50%), and 24 of 27 go the right way. This missed our marks. A search with twice the effort, from another seed, found a lower form, by over 0.02 J/m², in 3 of 34 films with an ending or moved ions that keep their phase. The largest gain was 0.09 J/m², or 8% of their mean surface energy. The records give the forms so found, but a film with no such start may have missed as much. With hydrogen on the faces, the levels depend on which of several nearly tied arrangements is lowest. In 33 of our first 94 watered films with several forms, those within 0.1 eV of each other differed by over 0.5 eV in the vacuum's step, and by up to 1.9 eV, or 30% of an ionisation energy. One-shot gaps are wider than self-consistent ones by 10% in TiO2, 32% in CeO2, and within 5% of them in our other compounds that had both."], "members": [{"member": "4 layers", "note": "The bare film that its change counts from is only metastable, 0.17 J/m² over one that has left the phase, in r²SCAN+rVV10.", "r²SCAN+rVV10": 6.47, "one-shot HSE06": 7.22, "HSE06": 7.17}, {"member": "6 layers", "note": "The bare film that its change counts from is only metastable, 0.07 J/m² over one that has left the phase, in r²SCAN+rVV10.", "r²SCAN+rVV10": 6.27, "one-shot HSE06": 7.02, "HSE06": 6.95}, {"member": "8 layers", "note": "The bare film that its change counts from is only metastable, 0.21 J/m² over one that has left the phase, in r²SCAN+rVV10.", "r²SCAN+rVV10": 6.21, "one-shot HSE06": 6.96, "HSE06": 6.88}, {"member": "12 layers", "note": "The bare film that its change counts from is only metastable, 0.32 J/m² over one that has left the phase, in r²SCAN+rVV10.", "r²SCAN+rVV10": 6.12, "one-shot HSE06": 6.87}], "agreement": {"margin": 0.05, "all methods": {"on_each_member's_sign": {"agree": 4, "disagree": 0}, "on_each_pair's_order": {"agree": 6, "disagree": 0}}, "one-shot HSE06 against r²SCAN+rVV10": {"on_each_member's_sign": {"agree": 4, "disagree": 0}, "on_each_pair's_order": {"agree": 6, "disagree": 0}, "mean_difference": 0.75, "mean_absolute_difference_as_percent_of_the_mean_size": 12.0, "mean_absolute_difference_in_changes_between_members_as_percent_of_their_mean_size": 0.0}, "HSE06 against r²SCAN+rVV10": {"on_each_member's_sign": {"agree": 3, "disagree": 0}, "on_each_pair's_order": {"agree": 3, "disagree": 0}, "mean_difference": 0.683, "mean_absolute_difference_as_percent_of_the_mean_size": 10.8, "mean_absolute_difference_in_changes_between_members_as_percent_of_their_mean_size": 11.5}}}, {"quantity": "the energy of the change from the bare film, against free H2O at 0 K, in eV for each pair of charges", "methods_and_checks": ["Single points, in VASP unless another code is named, on r²SCAN+rVV10 structures that the learned potential PET-MAD searched, at 0 K with static nuclei. One-shot HSE06 is HSE06's energy and levels on r²SCAN+rVV10's orbitals, without self-consistency. It hasn't been checked against measurements. A search with twice the effort, from another seed, found a lower form, by over 0.02 J/m², in 3 of 34 films with an ending or moved ions that keep their phase. The largest gain was 0.09 J/m², or 8% of their mean surface energy. The records give the forms so found, but a film with no such start may have missed as much."], "members": [{"member": "4 layers", "note": "The bare film that its change counts from is only metastable, 0.17 J/m² over one that has left the phase, in r²SCAN+rVV10.", "r²SCAN+rVV10": -2.978, "r²SCAN": -2.807, "PBEsol": -2.518, "LDA": -2.755, "one-shot HSE06": -2.473, "HSE06": -2.464}, {"member": "6 layers", "note": "The bare film that its change counts from is only metastable, 0.07 J/m² over one that has left the phase, in r²SCAN+rVV10.", "r²SCAN+rVV10": -3.115, "r²SCAN": -2.769, "PBEsol": -2.767, "LDA": -3.406, "one-shot HSE06": -2.331, "HSE06": -2.33}, {"member": "8 layers", "note": "The bare film that its change counts from is only metastable, 0.21 J/m² over one that has left the phase, in r²SCAN+rVV10.", "r²SCAN+rVV10": -3.41, "r²SCAN": -3.181, "PBEsol": -2.941, "LDA": -3.217, "one-shot HSE06": -2.78, "HSE06": -2.764}, {"member": "12 layers", "note": "The bare film that its change counts from is only metastable, 0.32 J/m² over one that has left the phase, in r²SCAN+rVV10.", "r²SCAN+rVV10": -3.942, "r²SCAN": -3.662, "PBEsol": -3.454, "LDA": -3.769, "one-shot HSE06": -3.205}], "agreement": {"margin": 0.03, "all methods": {"on_each_member's_sign": {"agree": 4, "disagree": 0}, "on_each_pair's_order": {"agree": 4, "disagree": 2}}, "r²SCAN against r²SCAN+rVV10": {"on_each_member's_sign": {"agree": 4, "disagree": 0}, "on_each_pair's_order": {"agree": 5, "disagree": 1}, "mean_difference": 0.257, "mean_absolute_difference_as_percent_of_the_mean_size": 7.6, "mean_absolute_difference_in_changes_between_members_as_percent_of_their_mean_size": 18.1}, "PBEsol against r²SCAN+rVV10": {"on_each_member's_sign": {"agree": 4, "disagree": 0}, "on_each_pair's_order": {"agree": 6, "disagree": 0}, "mean_difference": 0.441, "mean_absolute_difference_as_percent_of_the_mean_size": 13.1, "mean_absolute_difference_in_changes_between_members_as_percent_of_their_mean_size": 13.5}, "LDA against r²SCAN+rVV10": {"on_each_member's_sign": {"agree": 4, "disagree": 0}, "on_each_pair's_order": {"agree": 5, "disagree": 1}, "mean_difference": 0.0745, "mean_absolute_difference_as_percent_of_the_mean_size": 6.5, "mean_absolute_difference_in_changes_between_members_as_percent_of_their_mean_size": 49.0}, "one-shot HSE06 against r²SCAN+rVV10": {"on_each_member's_sign": {"agree": 4, "disagree": 0}, "on_each_pair's_order": {"agree": 5, "disagree": 1}, "mean_difference": 0.664, "mean_absolute_difference_as_percent_of_the_mean_size": 19.8, "mean_absolute_difference_in_changes_between_members_as_percent_of_their_mean_size": 29.6}, "HSE06 against r²SCAN+rVV10": {"on_each_member's_sign": {"agree": 3, "disagree": 0}, "on_each_pair's_order": {"agree": 2, "disagree": 1}, "mean_difference": 0.648, "mean_absolute_difference_as_percent_of_the_mean_size": 20.5, "mean_absolute_difference_in_changes_between_members_as_percent_of_their_mean_size": 62.7}}}, {"quantity": "the mean surface stress, in N/m", "methods_and_checks": ["Single points, in VASP unless another code is named, on r²SCAN+rVV10 structures that the learned potential PET-MAD searched, at 0 K with static nuclei. One-shot HSE06 is HSE06's energy and levels on r²SCAN+rVV10's orbitals, without self-consistency. It hasn't been checked against measurements. A search with twice the effort, from another seed, found a lower form, by over 0.02 J/m², in 3 of 34 films with an ending or moved ions that keep their phase. The largest gain was 0.09 J/m², or 8% of their mean surface energy. The records give the forms so found, but a film with no such start may have missed as much."], "members": [{"member": "4 layers", "note": "The bare film that its change counts from is only metastable, 0.17 J/m² over one that has left the phase, in r²SCAN+rVV10.", "r²SCAN+rVV10": 2.54}, {"member": "6 layers", "note": "The bare film that its change counts from is only metastable, 0.07 J/m² over one that has left the phase, in r²SCAN+rVV10.", "r²SCAN+rVV10": 3.02}, {"member": "8 layers", "note": "The bare film that its change counts from is only metastable, 0.21 J/m² over one that has left the phase, in r²SCAN+rVV10.", "r²SCAN+rVV10": 3.11}, {"member": "12 layers", "note": "The bare film that its change counts from is only metastable, 0.32 J/m² over one that has left the phase, in r²SCAN+rVV10.", "r²SCAN+rVV10": 3.2}]}, {"quantity": "the vacuum's level beside the polarisation's negative face, over that beside its positive one, in eV", "methods_and_checks": ["Single points, in VASP unless another code is named, on r²SCAN+rVV10 structures that the learned potential PET-MAD searched, at 0 K with static nuclei. One-shot HSE06 is HSE06's energy and levels on r²SCAN+rVV10's orbitals, without self-consistency. It hasn't been checked against measurements. A search with twice the effort, from another seed, found a lower form, by over 0.02 J/m², in 3 of 34 films with an ending or moved ions that keep their phase. The largest gain was 0.09 J/m², or 8% of their mean surface energy. The records give the forms so found, but a film with no such start may have missed as much. With hydrogen on the faces, the levels depend on which of several nearly tied arrangements is lowest. In 33 of our first 94 watered films with several forms, those within 0.1 eV of each other differed by over 0.5 eV in the vacuum's step, and by up to 1.9 eV, or 30% of an ionisation energy."], "members": [{"member": "4 layers", "note": "The bare film that its change counts from is only metastable, 0.17 J/m² over one that has left the phase, in r²SCAN+rVV10.", "r²SCAN+rVV10": 0.17, "r²SCAN": 0.16, "PBEsol": 0.17, "LDA": 0.2}, {"member": "6 layers", "note": "The bare film that its change counts from is only metastable, 0.07 J/m² over one that has left the phase, in r²SCAN+rVV10.", "r²SCAN+rVV10": -0.03, "r²SCAN": -0.04, "PBEsol": -0.01, "LDA": 0.02}, {"member": "8 layers", "note": "The bare film that its change counts from is only metastable, 0.21 J/m² over one that has left the phase, in r²SCAN+rVV10.", "r²SCAN+rVV10": -0.14, "r²SCAN": -0.15, "PBEsol": -0.11, "LDA": -0.07}, {"member": "12 layers", "note": "The bare film that its change counts from is only metastable, 0.32 J/m² over one that has left the phase, in r²SCAN+rVV10.", "r²SCAN+rVV10": -0.42, "r²SCAN": -0.42, "PBEsol": -0.35, "LDA": -0.31}], "agreement": {"margin": 0.05, "all methods": {"on_each_member's_sign": {"agree": 3, "disagree": 0, "too_close_to_tell": 1}, "on_each_pair's_order": {"agree": 6, "disagree": 0}}, "r²SCAN against r²SCAN+rVV10": {"on_each_member's_sign": {"agree": 3, "disagree": 0, "too_close_to_tell": 1}, "on_each_pair's_order": {"agree": 6, "disagree": 0}, "mean_difference": -0.0075, "mean_absolute_difference_as_percent_of_the_mean_size": 3.9, "mean_absolute_difference_in_changes_between_members_as_percent_of_their_mean_size": 1.6}, "PBEsol against r²SCAN+rVV10": {"on_each_member's_sign": {"agree": 3, "disagree": 0, "too_close_to_tell": 1}, "on_each_pair's_order": {"agree": 6, "disagree": 0}, "mean_difference": 0.03, "mean_absolute_difference_as_percent_of_the_mean_size": 15.8, "mean_absolute_difference_in_changes_between_members_as_percent_of_their_mean_size": 11.7}, "LDA against r²SCAN+rVV10": {"on_each_member's_sign": {"agree": 3, "disagree": 0, "too_close_to_tell": 1}, "on_each_pair's_order": {"agree": 6, "disagree": 0}, "mean_difference": 0.065, "mean_absolute_difference_as_percent_of_the_mean_size": 34.2, "mean_absolute_difference_in_changes_between_members_as_percent_of_their_mean_size": 13.8}}}, {"quantity": "the polar shift in the film's middle, as a percentage of the crystal's", "methods_and_checks": ["Single points, in VASP unless another code is named, on r²SCAN+rVV10 structures that the learned potential PET-MAD searched, at 0 K with static nuclei. One-shot HSE06 is HSE06's energy and levels on r²SCAN+rVV10's orbitals, without self-consistency. It hasn't been checked against measurements. A search with twice the effort, from another seed, found a lower form, by over 0.02 J/m², in 3 of 34 films with an ending or moved ions that keep their phase. The largest gain was 0.09 J/m², or 8% of their mean surface energy. The records give the forms so found, but a film with no such start may have missed as much. With hydrogen on the faces, the levels depend on which of several nearly tied arrangements is lowest. In 33 of our first 94 watered films with several forms, those within 0.1 eV of each other differed by over 0.5 eV in the vacuum's step, and by up to 1.9 eV, or 30% of an ionisation energy."], "members": [{"member": "4 layers", "note": "The bare film that its change counts from is only metastable, 0.17 J/m² over one that has left the phase, in r²SCAN+rVV10.", "r²SCAN+rVV10": 128.0}, {"member": "6 layers", "note": "The bare film that its change counts from is only metastable, 0.07 J/m² over one that has left the phase, in r²SCAN+rVV10.", "r²SCAN+rVV10": 119.0}, {"member": "8 layers", "note": "The bare film that its change counts from is only metastable, 0.21 J/m² over one that has left the phase, in r²SCAN+rVV10.", "r²SCAN+rVV10": 115.0}, {"member": "12 layers", "note": "The bare film that its change counts from is only metastable, 0.32 J/m² over one that has left the phase, in r²SCAN+rVV10.", "r²SCAN+rVV10": 108.0}]}]}